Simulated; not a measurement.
{"formula": "PtAuSb4", "space_group": "P2_1/c", "property": "Mössbauer parameters", "of": {"nucleus": "197Au"}, "method": {"name": "r²SCAN", "program": "dft", "known_error": "Those of linear gold(I) were 11 to 38% too small, and those of square-planar gold(III) up to 1.9 mm/s off, most of all where the measured one is near zero."}, "notes": ["Spin–orbit coupling is left out, which can move the gradients at and beside Pt, Au and Sb. In our tests it moved some heavy elements' by next to nothing, and Bi's in Bi₂Se₃ by over half.", "The line was fitted to shifts from −1.47 to +2.45 mm/s, so one outside that range may be further off."], "values": {"sites": {"Au": {"isomer_shift_mm_per_s": null, "quadrupole_splitting_mm_per_s": -0.21, "Vzz_1e21_V_per_m2": -1.84, "asymmetry": 0.8, "Vzz_axis": "at 55° to its shortest bond (to Sb)"}}}, "structure": {"cell": {"a": 6.622, "b": 6.623, "c": 6.619, "beta": 90.23}, "sites": [["Pt", "2a", 0, 0, 0], ["Au", "2d", 0.5, 0, 0.5], ["Sb", "4e", 0.1165, 0.1281, 0.3716], ["Sb", "4e", 0.3684, 0.621, 0.3803]], "relaxed_in": "r²SCAN", "starting_structure": "a calculated one from the Alexandria database"}, "ground_state": {"method": "r²SCAN", "program": "dft", "energy_above_hull_meV_per_atom": 13, "magnetic_order": "none"}, "notes_on_the_results": {"notes": ["The parameters are for atoms at rest. Velocities are for the γ ray of 77.3 keV. The splitting has the sign of eQVzz, for the ground level's tabulated quadrupole moment Q of +547 mb (Stone, IAEA, INDC(NDS)-0833, 2021).", "At Au the isomer shift comes out as +2.53 mm/s.", "At Au, a coarser mesh of k-points changes the quadrupole splitting by 0.03 mm/s.", "By Löwdin's projections in the DFT code, Au's d orbitals hold 9.53 electrons, and dxy + dx²−y² − (dxz + dyz)/2 − dz² is −0.03, with z along the axis of Vzz. These counts move charge from anions to cations, so they compare only between sites with like neighbours, and to about 0.03 electron. A positive imbalance makes Vzz more positive, but uneven p orbitals, which aren't counted, often outweigh it.", "The isomer shift is against a source in Pt, from the density at the nucleus by a straight line that is fitted to the measured shifts of 12 sites. It misses those by nearly a fifth of their range, so the shift isn't given as a value."]}, "run_times": {"this_property": ["r²SCAN single point with electric field gradients (12 atoms, 640 k-points): 49 s on 16 vCPUs (Intel Xeon).", "r²SCAN single point with electric field gradients on a coarser k-mesh as a check (12 atoms, 320 k-points): 56 s on 4 vCPUs (Intel Xeon).", "r²SCAN single point (12 atoms, 320 k-points): 18 s on 16 vCPUs (AMD EPYC).", "Together these used 22 vCPU-minutes."]}}